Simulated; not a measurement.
{"formula": "Ti4RhC2S", "space_group": "P-6m2", "property": "relaxed structure and formation energy", "method": {"name": "r²SCAN", "program": "dft", "known_error": "On alloys and other crystals with few anions or none in our tests, it missed measured formation enthalpies by 0.05 eV per atom and volumes by 1.5% on average. Its competing phases and elements may have used any of our builds. Put on one zero, their energies agreed within 0.13 meV per atom in nine of ten, but about one magnetic run in fifty ended in another state."}, "notes": ["A learned potential took the relaxation's first steps, and DFT finished it. No distortion of lower symmetry was looked for, except any that an order of spins or orbitals brings, so the crystal may be unstable against one.", "The hull is built from a list of measured and predicted phases of these elements, in the same method. Most of those were relaxed by a learned potential and then loosely by DFT, which in a few left the potential's cell as it was.", "In our tests the cohesive energies of 22 transition metals missed by 0.4 eV per atom on average, and a compound carries its elements' errors in proportion.", "The states at the Fermi level are averaged over about 0.1 eV.", "A label such as Ti1 counts that element's sites, in the structure's order.", "Our list of phases has no other structure of this formula, so none was compared."], "structure": {"cell": {"a": 3.105, "c": 12.029}, "sites": [["Ti", "2g", 0, 0, 0.358], ["Ti", "2h", "1/3", "2/3", 0.1647], ["Rh", "1a", 0, 0, 0], ["C", "2i", "2/3", "1/3", 0.2611], ["S", "1d", "1/3", "2/3", 0.5]], "relaxed_in": "r²SCAN", "before_relaxation": {"source": "a calculated one from the Open Quantum Materials Database", "space_group": "P-6m2", "cell": {"a": 3.105, "c": 12.122}, "sites": [["Ti", "2g", 0, 0, 0.3587], ["Ti", "2h", "1/3", "2/3", 0.1663], ["Rh", "1a", 0, 0, 0], ["C", "2i", "2/3", "1/3", 0.2617], ["S", "1d", "1/3", "2/3", 0.5]]}}, "values": {"formation_energy_eV_per_atom": -1.09, "energy_above_hull_meV_per_atom": 84, "cohesive_energy_eV_per_atom": 6.38, "band_gap_eV": 0.0, "states_at_fermi_level_per_eV_per_atom": 0.27, "unenhanced_sommerfeld_coefficient_mJ_per_K2_per_mol_of_atoms": 0.64, "density_g_per_cm3": 5.79, "volume_Å3_per_atom": 12.55, "magnetic_order": "none", "dimensions_of_bonding": 3, "is_polar": false, "nearest_neighbours_Å": {"Ti–C": 2.14, "Ti–S": 2.48, "Ti–Rh": 2.67}, "neighbours": {"Ti1": "3 C at 2.14 Å, 3 S at 2.48 Å and 10 Ti (3 at 2.94, 6 at 3.10 and 1 at 3.42 Å) [TiC₃S₃ octahedron, angles 78 to 94°]", "Ti2": "3 C at 2.14 Å, 3 Rh at 2.67 Å and 9 Ti (3 at 2.94 and 6 at 3.10 Å)", "Rh": "6 Ti at 2.67 Å and 6 Rh at 3.10 Å [distorted anticuboctahedron]", "C": "6 Ti at 2.14 Å", "S": "6 Ti at 2.48 Å"}, "lowest_mixture_of_other_formulas": [{"formula": "Ti2CS", "space_group": "P6_3/mmc", "share_of_atoms": 0.5, "formation_energy_eV_per_atom": -1.427, "structure_is_from": "the Materials Project"}, {"formula": "Ti6C5", "space_group": "C2/m", "share_of_atoms": 0.275, "formation_energy_eV_per_atom": -0.984, "structure_is_from": "Alexandria"}, {"formula": "Ti9Rh11", "space_group": "I4/m", "share_of_atoms": 0.167, "formation_energy_eV_per_atom": -0.842, "structure_is_from": "our own calculations"}, {"formula": "Ti3Rh4", "space_group": "P-1", "share_of_atoms": 0.058, "formation_energy_eV_per_atom": -0.841, "structure_is_from": "our own calculations"}], "energy_above_that_mixture_meV_per_atom": 84}, "notes_on_the_results": {"notes": ["Through its 3 C and 3 S, Ti1 shares a face with 1 Ti, edges with 9 Ti, and corners with 9 Ti (Ti–C/S–Ti 138 to 180°). Through its 3 C, Ti2 shares edges with 3 Ti, and corners with 9 Ti (Ti–C–Ti 93 to 180°). That count leaves out Rh.", "The formation energy is relative to ω-Ti (lower in r²SCAN than its usual form), fcc Rh, graphite and orthorhombic S₈.", "No lower state came from starting with parallel or opposed spins."]}, "run_times": {"relaxation_and_ground_state": ["The learned potential PET-MAD, first guess at the structure, which DFT may not use (8 atoms): 9 s on 4 vCPUs (AMD EPYC).", "r²SCAN single point, 10 runs: from 4 s (8 atoms, 363 k-points, light settings) to 38 s (16 atoms, 242 k-points, spin-polarised, light settings) on 4 vCPUs (AMD EPYC), summing to 2.0 min.", "r²SCAN single point, 2 runs (16 atoms, spin-polarised, light settings): 14 s (216 k-points) and 16 s (288 k-points) on 16 vCPUs (AMD EPYC).", "r²SCAN relaxation (8 atoms, 432 k-points, 5 steps): 8 s on 4 vCPUs (AMD EPYC).", "r²SCAN single point with band energies (8 atoms, 676 k-points, bands at 204 k-points): 22 s on 4 vCPUs (AMD EPYC).", "Together these used 19 vCPU-minutes."]}}